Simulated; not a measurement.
{"film": "densified amorphous SiO₂", "gas": "Xe", "method": "Plane-wave PAW DFT in VASP 6.6.1, at Γ, in fixed periodic cells with one neutral molecule or atom of the gas. The learned potential PET-MAD-S 1.6, with D3, proposed the sites and paths, and chose the optimiser's steps. Any structure here was then relaxed on r²SCAN+rVV10's own forces, with a cutoff of 400 eV and VASP's standard PAW datasets for most non-metals. Those settings also gave the vibrations, and leave multiple bonds such as N₂'s about 1% too long. Energies are single points at those structures, with more accurate datasets and a cutoff of 600 eV, in r²SCAN+rVV10, rev-vdW-DF2, PBE0-D3(BJ) and r²SCAN. The last lacks long-range dispersion, and any of them may prefer another site or path than the first's. Spin is assumed to be absent. Energies have no zero-point or thermal term, unless they say so.", "cells": "The film is modelled by 5 periodic cells, with no surface, which were chosen from 12 for a low energy and a wide gap. Each was built from chosen groups, with no dangling bond, by Wooten, Winer and Weaire's bond switching on our own rough springs, at a chosen 2.7 g/cm³, so its chemistry is assumed, and a deposited film has more defects. The learned potential PET-MAD-S 1.6 then relaxed each, with or without a brief anneal, and kept whichever of 40 or more local disturbances lowered it, and r²SCAN+rVV10 relaxed it to zero stress. This case tried 5 of them, with their atoms relaxed again in VASP.", "check_against_measurements": "This case has no verdict of its own. r²SCAN+rVV10's medians, with zero-point energy, were compared with measurements by marks that were set beforehand. For He, Ne, H₂, O₂, Ar and N₂ in plain, melt-quenched amorphous SiO₂ they're 0.07 eV from silica glass's heats of solution on average, and five bind too strongly. That passes the mark of 0.1 eV, but is 64% of their mean size, so it shows little more than that they're small. SiO₂ of ordinary density that was built by bond switching does the same.", "known_errors": "These are in r²SCAN+rVV10, with percentages of the values' mean size. A case's cells scatter by 0.12 eV (33%) on average, as a standard deviation, so a median of five is itself rough. In cells of 22 films, nearly all of light elements, eight k-points, relaxing at the final settings, or single points in a second code (our DFT code) each moved the value by at most 0.006 eV (under 2%) on average, as did eight copies of the cell with one molecule, in the learned potential. A harder search from another seed found a site more than 0.05 eV lower in 1 of 30 cells, by 0.38 eV (57% of that one).", "film_alone": {"atoms_in_a_cell": {"Si": 40, "O": 80}, "density_g_per_cm3": 2.55, "median_gap_at_Γ_eV": {"r²SCAN+rVV10": 6.13, "rev-vdW-DF2": 5.42, "PBE0-D3(BJ)": 8.2, "r²SCAN": 6.24}}, "definitions": "A cell's energy of solution is that of moving one molecule or atom from the vacuum to the lowest site found in that cell, and is negative where it binds. The gas has to stay whole, with no new covalent bond, though it may bind to a metal's ion, and H₂O, NH₃, HF and H₂ to any cation. The potential relaxed it from dozens of starts in each cell, and r²SCAN+rVV10 from the lowest few of those. A real film also has rare sites that cells so small lack, which could hold the first of a gas more tightly. The gas's vibrations are harmonic, with the film held. One whose force constant is negative or under 0.05 eV/Å² is listed as soft, and is raised to that wherever it's used. The film's strain energy is that of its atoms as they stand, with the gas taken away, minus the relaxed film's. Two of the film's atoms count as bonded up to 0.33 Å beyond their covalent radii's sum, but not a metal to a metal, Si or Ge, nor two cations that only share an edge. A bond is listed as broken or made only if their distance also changes by more than 0.5 Å.", "cells_with_a_value": 5, "median_energy_of_solution_eV": {"r²SCAN+rVV10": 0.69, "rev-vdW-DF2": 0.88, "PBE0-D3(BJ)": 0.67, "r²SCAN": 1.14}, "methods_with_dispersion_agree": {"on_the_sign": true, "spread_eV": 0.21, "as_a_percent_of_r²SCAN+rVV10's": 30}, "r²SCAN+rVV10's_median_with_the_gas's_zero-point_energy_eV": 0.71, "by_cell": {"cell 1": {"energy_above_the_free_gas_eV": {"r²SCAN+rVV10": 1.15, "rev-vdW-DF2": 1.26, "PBE0-D3(BJ)": 1.11, "r²SCAN": 1.61}, "r²SCAN+rVV10": {"zero-point_energy_above_the_free_gas's_eV": 0.02, "gas's_wavenumbers_per_cm": [70, 80, 130], "nearest_contacts_Å": "Xe···O 2.92, Xe···O 3.01, Xe···O 3.09, Xe···O 3.09, Xe···O 3.10, Xe···O 3.11", "gas's_Bader_charge": 0.06, "from_its_centre_to_the_untouched_film's_nearest_atom_Å": 2.41, "film's_largest_move_Å": "O 0.51", "film's_strain_energy_eV": 0.54, "film's_bonds_changed": "none", "film's_atoms_within_4_Å_of_that_centre": "O -2.61 -0.92 0.94; O 2.08 1.47 -1.60; O -1.82 -2.00 -1.49; O 2.55 -1.74 0.03; O 1.63 2.53 0.76; O 0.99 -1.99 2.18; O -1.86 1.16 2.47; Si -2.97 -1.34 -0.60; O -0.42 1.45 -2.96; Si 0.85 2.25 -2.35; O 0.18 3.23 -1.23; Si 2.78 2.13 -0.29; O 1.78 -1.80 -2.53; Si 0.47 3.56 0.33; Si -3.10 0.32 1.87; O -0.69 3.29 1.42; Si 2.14 -2.68 1.27; O -3.45 0.00 -1.35; Si -0.85 2.39 2.78; Si 3.03 -1.82 -1.51; O 0.61 1.90 3.32"}}, "cell 2": {"energy_above_the_free_gas_eV": {"r²SCAN+rVV10": -0.02, "rev-vdW-DF2": 0.13, "PBE0-D3(BJ)": -0.04, "r²SCAN": 0.4}, "r²SCAN+rVV10": {"zero-point_energy_above_the_free_gas's_eV": 0.01, "gas's_wavenumbers_per_cm": [60, 70, 90], "nearest_contacts_Å": "Xe···O 3.15, Xe···O 3.24, Xe···O 3.24, Xe···O 3.27, Xe···O 3.32, Xe···O 3.40", "gas's_Bader_charge": 0.05, "from_its_centre_to_the_untouched_film's_nearest_atom_Å": 2.95, "film's_largest_move_Å": "O 0.21", "film's_strain_energy_eV": 0.08, "film's_bonds_changed": "none", "film's_atoms_within_4_Å_of_that_centre": "O -0.14 -2.78 -1.47; O -1.48 2.30 1.73; O 0.49 -0.75 3.11; O 0.53 3.23 0.13; O -3.31 -0.24 0.02; O 2.61 0.69 2.07; O -0.42 -0.71 -3.30; O 2.51 -0.54 -2.38; O -1.16 1.79 -2.90; O 1.48 1.87 -2.73; Si 2.12 -0.59 2.91; O 2.97 2.22 0.00; O 2.77 -2.47 -0.49; O 0.95 -3.51 0.91; Si -0.41 -2.31 -3.00; Si -0.63 3.60 1.21; O -2.84 -0.06 -2.60; Si -0.09 -3.87 -0.27; Si 3.46 -1.23 -1.25; O 2.68 -1.88 2.10; Si -1.61 0.37 -3.53; Si 3.65 1.07 0.88; O 3.93 -0.16 -0.13"}}, "cell 3": {"energy_above_the_free_gas_eV": {"r²SCAN+rVV10": 0.77, "rev-vdW-DF2": 0.88, "PBE0-D3(BJ)": 0.77, "r²SCAN": 1.23}, "r²SCAN+rVV10": {"zero-point_energy_above_the_free_gas's_eV": 0.02, "gas's_wavenumbers_per_cm": [60, 100, 120], "nearest_contacts_Å": "Xe···O 3.00, Xe···O 3.05, Xe···O 3.11, Xe···O 3.11, Xe···O 3.11, Xe···O 3.12", "gas's_Bader_charge": 0.06, "from_its_centre_to_the_untouched_film's_nearest_atom_Å": 2.77, "film's_largest_move_Å": "O 0.25", "film's_strain_energy_eV": 0.29, "film's_bonds_changed": "none", "film's_atoms_within_4_Å_of_that_centre": "O 0.06 1.40 -2.66; O 2.01 -1.88 1.32; O 1.95 0.69 2.32; O -0.37 -2.96 0.88; O -2.08 1.92 -1.29; O 0.83 2.72 1.27; O -3.08 0.19 0.50; O -1.39 -2.52 -1.56; O 0.83 -1.72 -2.94; O 2.70 0.73 -2.21; Si -1.62 -3.19 -0.10; Si 2.51 -0.81 2.43; Si 2.24 2.17 1.84; Si -3.39 1.22 -0.71; Si -1.17 2.44 -2.49; Si 1.10 -3.21 1.47; Si 1.64 1.73 -2.90; O -1.62 0.90 3.39; O -2.91 -2.49 0.56; O 3.22 2.15 0.54; Si -0.59 -2.54 -2.95; Si -3.59 -1.17 1.21"}}, "cell 4": {"energy_above_the_free_gas_eV": {"r²SCAN+rVV10": 0.15, "rev-vdW-DF2": 0.41, "PBE0-D3(BJ)": 0.08, "r²SCAN": 0.55}, "r²SCAN+rVV10": {"zero-point_energy_above_the_free_gas's_eV": 0.01, "gas's_wavenumbers_per_cm": [40, 60, 100], "nearest_contacts_Å": "Xe···O 3.12, Xe···O 3.18, Xe···O 3.26, Xe···O 3.29, Xe···O 3.29, Xe···O 3.39", "gas's_Bader_charge": 0.05, "from_its_centre_to_the_untouched_film's_nearest_atom_Å": 2.68, "film's_largest_move_Å": "O 1.14", "film's_strain_energy_eV": 0.2, "part_of_that_which_stays_once_the_film_is_relaxed_without_the_gas_eV": 0.08, "film's_bonds_changed": "none", "film's_atoms_within_4_Å_of_that_centre": "O 1.62 2.65 0.37; O -3.01 -0.83 0.59; O -1.32 -1.76 2.40; O -1.71 -1.70 -2.24; O 3.26 0.46 -0.11; O -0.19 0.07 -3.38; Si 2.75 1.97 -0.54; O 1.41 -1.82 2.63; O 2.21 1.88 -2.08; O 2.74 -1.90 -1.33; Si -2.53 -2.15 1.38; Si -0.45 -1.54 -3.27; O 0.65 -2.50 -2.61; O -1.91 -3.23 0.35; Si -0.04 -1.77 3.38; O -3.49 1.36 -0.76; O -1.01 1.56 3.37; Si -3.78 0.59 0.63; O -0.71 3.73 1.20"}}, "cell 5": {"energy_above_the_free_gas_eV": {"r²SCAN+rVV10": 0.69, "rev-vdW-DF2": 0.88, "PBE0-D3(BJ)": 0.67, "r²SCAN": 1.14}, "r²SCAN+rVV10": {"zero-point_energy_above_the_free_gas's_eV": 0.02, "gas's_wavenumbers_per_cm": [80, 100, 100], "nearest_contacts_Å": "Xe···O 3.01, Xe···O 3.01, Xe···O 3.08, Xe···O 3.11, Xe···O 3.22, Xe···Si 3.30", "gas's_Bader_charge": 0.06, "from_its_centre_to_the_untouched_film's_nearest_atom_Å": 2.69, "film's_largest_move_Å": "O 0.38", "film's_strain_energy_eV": 0.35, "film's_bonds_changed": "none", "film's_atoms_within_4_Å_of_that_centre": "O -0.12 -2.53 -1.62; O -0.72 -0.53 2.87; O 3.02 0.59 0.06; O 1.46 2.24 -1.59; O -2.01 2.51 0.20; Si 2.54 2.07 -0.41; O -3.21 0.50 -0.81; O -1.87 -0.81 -2.76; O -2.61 -2.12 -0.80; O -2.93 0.51 1.77; O 0.98 -3.18 0.99; O 1.15 1.36 2.98; Si 0.91 -3.31 -0.66; Si -3.19 1.46 0.47; O 1.97 2.82 0.90; Si -3.07 -0.84 -1.68; Si 0.71 -0.10 3.54; O -0.98 2.34 -2.58; Si -0.83 -2.05 -2.99; O 2.35 -2.72 -1.12; Si 0.58 2.34 -2.93; Si -2.32 -0.30 3.04"}}}, "run_times": ["r²SCAN+rVV10 relaxation and vibrations of the free gas, in VASP (1 atoms): 48 s on 16 vCPUs (AMD EPYC).", "single points in r²SCAN+rVV10, then rev-vdW-DF2, then r²SCAN, then PBE0-D3(BJ), in VASP, 16 runs (1 to 121 atoms): 169 to 2,185 s each on 16 vCPUs (AMD EPYC, Intel Xeon).", "r²SCAN+rVV10 relaxation of the film alone, in VASP, 13 runs (120 atoms): 204 to 738 s each on 16 vCPUs (AMD EPYC, Intel Xeon).", "the search for sites and paths with the learned potential PET-MAD-S 1.6, 5 runs (121 atoms): 1,808 to 3,495 s each on 16 vCPUs (AMD EPYC).", "r²SCAN+rVV10 relaxation of the gas at a site, in VASP, 10 runs (121 atoms): 173 to 370 s each on 16 vCPUs (AMD EPYC, Intel Xeon).", "r²SCAN+rVV10 search for the saddle at a top, in VASP, 21 runs (121 atoms): 323 to 962 s each on 16 vCPUs (AMD EPYC, Intel Xeon).", "r²SCAN+rVV10 relaxations from both sides of the highest top, in VASP, 5 runs (121 atoms): 1,358 to 1,938 s each on 16 vCPUs (AMD EPYC, Intel Xeon).", "single points in r²SCAN+rVV10, in VASP, 10 runs (120 atoms): 233 to 443 s each on 16 vCPUs (AMD EPYC, Intel Xeon).", "r²SCAN+rVV10 vibrations of the gas in the held film, in VASP, 10 runs (121 atoms): 340 to 698 s each on 16 vCPUs (AMD EPYC, Intel Xeon)."]}